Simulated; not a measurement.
{"formula": "Ag2PtF8", "space_group": "C2/m", "property": "lattice thermal conductivity", "of": {"temperature_K": 300}, "method": {"name": "harmonic phonons by finite displacements in r²SCAN", "program": "Our DFT code for the forces and phonopy 4.13 for the interpolation, with our own scripts for the force constants and sums", "known_error": "In our tests of r²SCAN, 11 of 136 crystals with a measured structure had an imaginary mode, and in 7 crystals whose lowest mode was at 20i to 73i cm⁻¹, VASP's lay within 9 cm⁻¹ of it."}, "notes": ["Its magnetic state has less symmetry than its space group, as has any distortion that comes with it, which can split modes, and where it makes two kinds of one named point, the softer is listed.", "Wavevectors q are in the reciprocal axes of the conventional cell.", "The values leave out spin–orbit coupling.", "The remaining notes are on the crystal's structure and ground state.", "r²SCAN can choose the wrong magnetic order, or give one to a crystal that really has none."], "caution": "The crystal's structure or ground state is in some doubt; see the notes after the results.", "values": {"conductivity_W_per_m_K": null}, "structure": {"cell": {"a": 9.075, "b": 7.23, "c": 4.634, "beta": 83.16}, "sites": [["Ag", "4i", 0.3592, 0, 0.2701], ["Pt", "2a", 0, 0, 0], ["F", "4i", 0.126, 0, 0.3096], ["F", "4i", 0.415, 0, 0.754], ["F", "8j", 0.132, 0.1856, 0.809]], "relaxed_in": "r²SCAN", "starting_structure": "a calculated one from the Alexandria database"}, "ground_state": {"method": "r²SCAN", "program": "our DFT code", "energy_above_hull_meV_per_atom": 42, "magnetic_order": "antiferromagnetic"}, "notes_on_the_results": {"notes": ["No conductivity was calculated, since the Boltzmann equation needs every phonon to be real.", "There are imaginary modes at 4 of the 8 wavevectors that were calculated. The lowest calculated mode is 63i cm⁻¹ at q = (1/2, 1/2, 1/2). It has 52% of its kinetic energy on F and 48% on Pt. F moves furthest. So the crystal would distort at 0 K, unless zero-point motion prevents it. Heat can make such a structure stable, which harmonic phonons can't show.", "The remaining notes are on the crystal's structure and ground state.", "Without a U, the gap in r²SCAN of a compound with moments on an open d shell can be several times too narrow."]}, "run_times": {"this_property": ["Our DFT code, r²SCAN single point, 163 runs (spin-polarised): from 26 s (22 atoms, 192 k-points) to 2.5 min (44 atoms, 96 k-points) on 16 vCPUs, summing to 3.4 h.", "Our DFT code, PBEsol+U single point, 4 runs (22 atoms, spin-polarised): from 10 s (18 k-points, light settings) to 17 s (32 k-points) on 4 vCPUs (AMD EPYC), summing to 48 s.", "Our DFT code, PBEsol+U single point (22 atoms, 324 k-points, spin-polarised): 59 s on 16 vCPUs (AMD EPYC).", "Our DFT code, PBEsol+U search for the lowest filling of the orbitals, 2 runs (22 atoms, 8 k-points, spin-polarised, light settings): 7 to 9 s each on 4 vCPUs (AMD EPYC).", "Our DFT code, PBEsol+U relaxation, 2 runs (22 atoms, spin-polarised): 18 s (140 k-points, 2 steps) and 27 s (64 k-points, 9 steps) on 16 vCPUs (AMD EPYC).", "Our DFT code, PBEsol+U single point with band energies, 2 runs (22 atoms, 324 k-points, spin-polarised): 38 s (bands at 45 k-points) and 67 s (bands at 355 k-points) on 16 vCPUs (AMD EPYC).", "phonopy, phonon spectrum and thermal properties from given force constants (11 atoms): 2 s on 4 vCPUs (AMD EPYC).", "phonopy, phonon density of states from given force constants (11 atoms): 2 s on 4 vCPUs (AMD EPYC).", "Together these used 55 vCPU-hours."]}}